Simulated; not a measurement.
{"formula": "C7H3N4I", "space_group": "P2_1", "property": "orbital make-up of the electronic states", "method": {"name": "r²SCAN+rVV10, with Löwdin's projections of the states", "program": "our DFT code", "known_error": "In our tests on 61 crystals, our DFT code and VASP agreed within 0.05 eV on a centre and 1 point on a share nine times in ten, but another choice of orbitals often changes a share by 10 to 60% of itself, and typically moves a centre by 0.1 eV, or by 0.3 for an early metal's d and 0.7 for a metal's p."}, "notes": ["Our DFT code projects the states on free atoms' orbitals, made orthogonal by Löwdin's method, and our own script averages over energy, so counts and shares are approximate.", "A shell's centre is the mean energy of the middle 80% of its filled states, over all its element's atoms, and its marks are the means around their 10% and 90% points. Its count includes its share of the bonds, so a formally empty shell has one too.", "What a shell has below the lowest energy that is counted, as in the 2s bands of N, O and F, is left out, so its count can be short.", "Energies are from the valence-band top, and states are counted down to −12 eV. A shell may have gaps between its marks, so its centre is a mean and needn't be a level. Weight in a distant band can pull a mark far out, and the centre too.", "The shares of the highest filled and the lowest empty state are means over any states that are degenerate with them. Those within 0.3 eV can differ, since a flatter band nearby can outweigh that state.", "The rest of the states lies in shells that aren't named, such as most elements' outer s, or in no orbital, as between the atoms.", "These states are calculated without spin–orbit coupling, which would split I 5p.", "The remaining notes are on the crystal's structure and ground state.", "In a crystal of molecules, the gap in r²SCAN+rVV10 was typically 35 to 45% narrower than by G₀W₀ in our tests."], "structure": {"cell": {"a": 4.292, "b": 6.9, "c": 13.168, "beta": 97.75}, "sites": [["C", "2a", 0.0119, 0, 0.271], ["C", "2a", 0.0267, 0.2507, 0.8596], ["C", "2a", 0.0865, 0.9267, 0.1771], ["C", "2a", 0.1728, 0.396, 0.6714], ["C", "2a", 0.2175, 0.1473, 0.8011], ["C", "2a", 0.3814, 0.9711, 0.8089], ["C", "2a", 0.3998, 0.8356, 0.8889], ["H", "2a", 0.0272, 0.6922, 0.0686], ["H", "2a", 0.1021, 0.1396, 0.2989], ["H", "2a", 0.2349, 0.0114, 0.1336], ["N", "2a", 0.2836, 0.2208, 0.7093], ["N", "2a", 0.4126, 0.7237, 0.9549], ["N", "2a", 0.4687, 0.449, 0.2745], ["N", "2a", 0.4769, 0.0972, 0.6651], ["I", "2a", 0.2983, 0.4913, 0.5334]], "relaxed_in": "r²SCAN+rVV10", "starting_structure": "a measured one from the Crystallography Open Database"}, "values": {"filled_shells": {"C 2p": {"electrons_per_atom": 2.5, "centre_eV": -5.19, "lower_mark_eV": -9.0, "upper_mark_eV": -1.6}, "H 1s": {"electrons_per_atom": 0.6, "centre_eV": -5.99, "lower_mark_eV": -9.0, "upper_mark_eV": -4.0}, "N 2p": {"electrons_per_atom": 3.0, "centre_eV": -4.38, "lower_mark_eV": -8.4, "upper_mark_eV": -1.7}, "I 5p": {"electrons_per_atom": 4.8, "centre_eV": -1.82, "lower_mark_eV": -5.1, "upper_mark_eV": -0.4}}, "shares_within_0.3_eV_of_the_valence_band_top_percent": {"I 5p": 42, "C 2p": 41, "N 2p": 16, "the rest": 1}, "shares_within_0.3_eV_of_the_conduction_band_bottom_percent": {"C 2p": 65, "N 2p": 28, "I 5p": 3, "the rest": 4}, "shares_of_the_highest_filled_state_percent": {"C 2p": 52, "I 5p": 24, "N 2p": 23, "the rest": 1}, "shares_of_the_lowest_empty_state_percent": {"C 2p": 66, "N 2p": 27, "I 5p": 3, "the rest": 4}}, "ground_state": {"method": "r²SCAN+rVV10", "program": "our DFT code", "energy_above_hull_meV_per_atom": 418, "magnetic_order": "none"}, "run_times": {"this_property": ["Our DFT code, r²SCAN+rVV10 single point with density of states (30 atoms, 72 k-points, 520-point k-mesh for the density of states): 77 s on 16 vCPUs (AMD EPYC)."]}}